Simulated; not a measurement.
{"formula": "Mo3Cr3Ge2", "space_group": "Pmm2", "property": "relaxed structure and formation energy", "method": {"name": "r²SCAN", "program": "dft", "known_error": "On magnetic metals in our tests, it missed measured formation enthalpies by 0.08 eV per atom and volumes by 2% on average. Its competing phases and elements may have used any of our builds. Put on one zero, their energies agreed within 0.13 meV per atom in nine of ten, but about one magnetic run in fifty ended in another state."}, "notes": ["A learned potential took the relaxation's first steps, and DFT finished it. No distortion of lower symmetry was looked for, except any that an order of spins or orbitals brings, so the crystal may be unstable against one.", "The hull is built from a list of measured and predicted phases of these elements, in the same method. Most of those were relaxed by a learned potential and then loosely by DFT, which in a few left the potential's cell as it was.", "In our tests the cohesive energies of 22 transition metals missed by 0.4 eV per atom on average, and a compound carries its elements' errors in proportion.", "The states at the Fermi level are averaged over about 0.1 eV.", "A label such as Mo1 counts that element's sites, in the structure's order.", "The formation energy is relative to bcc Mo, antiferromagnetic bcc Cr and diamond Ge.", "Our list of phases has no other structure of this formula, so none was compared.", "r²SCAN puts the magnetic metals Cr, Fe and Co too low in energy beside many of their compounds, so one that has been made can seem unstable, most of all where that element is among its competing phases. In our tests, the formation energies of CoSb, Co₂P, Zr₂Co, HfCo₂, FeGe, FeSi and Cr₃Si lay about 0.1 to 0.2 eV per atom above measured ones, but those of Pt's alloys with Cr or Fe (CrPt₃, FePt, FePt₃ and Fe₃Pt) lay about as far below.", "r²SCAN can give a metal moments that are too large, or that the real one lacks, and can choose the wrong order."], "caution": "Some of these results are doubtful; see the notes after them.", "values": {"formation_energy_eV_per_atom": -0.02, "energy_above_hull_meV_per_atom": 75, "cohesive_energy_eV_per_atom": 4.41, "band_gap_eV": 0.0, "states_at_fermi_level_per_eV_per_atom": 0.58, "unenhanced_sommerfeld_coefficient_mJ_per_K2_per_mol_of_atoms": 1.37, "density_g_per_cm3": 8.69, "volume_Å3_per_atom": 14.07, "magnetic_order": "ferrimagnetic", "kind_of_order_is_decided_in_this_method": false, "net_moment_μB_per_formula_unit": 0.95, "dimensions_of_bonding": 3, "is_polar": true, "nearest_neighbours_Å": {"Cr–Cr": 2.36, "Mo–Cr": 2.38, "Mo–Mo": 2.44, "Cr–Ge": 2.63}, "neighbours": {"Mo1": "6 Cr (1 at 2.38, 1 at 2.43 and 4 at 2.98 Å), 4 Ge (2 at 2.69 and 2 at 2.74 Å) and 4 Mo at 2.93 Å", "Mo2": "4 Mo (1 at 2.44, 1 at 2.47 and 2 at 2.93 Å), 4 Ge (3 at 2.68 and 1 at 2.73 Å) and 6 Cr (2 at 2.94, 2 at 2.96 and 2 at 2.97 Å)", "Cr1": "6 Mo (1 at 2.38, 1 at 2.43 and 4 at 2.96 Å), 4 Ge (2 at 2.63 and 2 at 2.74 Å) and 4 Cr at 2.97 Å", "Cr2": "4 Cr (1 at 2.36, 1 at 2.40 and 2 at 2.97 Å), 4 Ge (1 at 2.66, 1 at 2.70 and 2 at 2.74 Å) and 6 Mo (2 at 2.94, 2 at 2.97 and 2 at 2.98 Å)", "Ge1": "6 Cr (2 at 2.66, 2 at 2.70 and 2 at 2.74 Å) and 6 Mo (4 at 2.68 and 2 at 2.74 Å) [icosahedron]", "Ge2": "6 Cr (2 at 2.63 and 4 at 2.74 Å) and 6 Mo (2 at 2.68, 2 at 2.69 and 2 at 2.73 Å) [icosahedron]"}, "lowest_mixture_of_other_formulas": [{"formula": "Mo3Ge", "space_group": "Pm-3n", "share_of_atoms": 0.4, "formation_energy_eV_per_atom": -0.155, "structure_is_from": "the Materials Project"}, {"formula": "Cr", "share_of_atoms": 0.375}, {"formula": "MoGe2", "space_group": "Pnma", "share_of_atoms": 0.225, "formation_energy_eV_per_atom": -0.144, "structure_is_from": "the Materials Project"}], "energy_above_that_mixture_meV_per_atom": 75}, "structure": {"cell": {"a": 4.759, "b": 4.916, "c": 4.811}, "sites": [["Mo", "1a", 0, 0, 0], ["Mo", "2h", 0.5, 0.2514, 0.2447], ["Cr", "1a", 0, 0, 0.5056], ["Cr", "2f", 0.248, 0.5, 0.7485], ["Ge", "1b", 0, 0.5, 0.2526], ["Ge", "1c", 0.5, 0, 0.7388]], "relaxed_in": "r²SCAN", "before_relaxation": {"source": "a calculated one from the Open Quantum Materials Database", "space_group": "Pmm2", "cell": {"a": 4.729, "b": 4.901, "c": 4.769}, "sites": [["Mo", "1a", 0, 0, 0], ["Mo", "2h", 0.5, 0.2514, 0.2533], ["Cr", "1a", 0, 0, 0.507], ["Cr", "2f", 0.2447, 0.5, 0.7564], ["Ge", "1b", 0, 0.5, 0.2635], ["Ge", "1c", 0.5, 0, 0.7465]]}}, "notes_on_the_results": {"notes": ["The magnetic order is undecided, since most of the net moment is that of Cr spins, alone or in chains or layers, on which the other spins' couplings largely cancel, and no order was obtained that differs only in that these alternate.", "In its magnetic order, a distortion shifts atoms by up to 0.02 Å, which is averaged out in the structure that is given."]}, "run_times": {"relaxation_and_ground_state": ["The learned potential PET-OMat, first guess at the structure, which DFT may not use (8 atoms): 14 s on 4 vCPUs (AMD EPYC).", "r²SCAN single point, 3 runs (8 atoms, spin-polarised): from 61 s (96 k-points) to 2.8 min (256 k-points, light settings) on 4 vCPUs (AMD EPYC), summing to 6.1 min.", "r²SCAN single point, 3 runs (16 atoms, 144 k-points, spin-polarised, light settings): 61 s to 3.0 min each on 16 vCPUs (AMD EPYC), summing to 5.5 min.", "r²SCAN relaxation, 6 runs (spin-polarised): from 27 s (8 atoms, 320 k-points, 6 steps) to 49 s (16 atoms, 180 k-points, 6 steps) on 16 vCPUs (AMD EPYC), summing to 3.6 min.", "r²SCAN single point, 10 runs (8 atoms, light settings): from 12 s (300 k-points) to 41 s (300 k-points, spin-polarised) on 4 vCPUs (AMD EPYC), summing to 4.2 min.", "r²SCAN single point, 18 runs (spin-polarised): from 16 s (16 atoms, 144 k-points, light settings) to 44 s (16 atoms, 432 k-points) on 16 vCPUs (AMD EPYC), summing to 8.5 min.", "r²SCAN single point with band energies (8 atoms, 770 k-points, bands at 524 k-points, spin-polarised): 48 s on 16 vCPUs (AMD EPYC).", "Together these used 5.6 vCPU-hours."]}}